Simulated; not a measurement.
{"title": "First ligand exchange, on amorphous SiO₂ with 4.1 OH per nm²: Si(OEt)₄ binds at O–H and loses OEt as EtOH", "sort": "first ligand exchange", "process": "Steps of this sort occur in a precursor's half-cycle of atomic layer deposition. These molecules and this surface are one of many combinations that were calculated for comparison, and need not be a working process.", "equation": "O–H* + Si(OEt)₄ → O–Si(OEt)₃* + EtOH", "notation": "A star marks what is bound to the surface. OEt is ethoxo.", "surface": "amorphous SiO₂ with 4.1 OH per nm²", "molecules": ["Si(OEt)₄, tetraethoxysilane (TEOS)", "EtOH, ethanol"], "series": [{"series": "on several surfaces: Si(OEt)₄ binds at X–H and loses OEt as EtOH", "what_changes": "the surface", "here": "amorphous SiO₂ with 4.1 OH per nm²"}, {"series": "on amorphous SiO₂ with 4.1 OH per nm²: SiL₄ binds at O–H and loses L as HL", "what_changes": "the ligand L", "here": "OEt"}, {"series": "on amorphous SiO₂ with 4.1 OH per nm²: a precursor of Si binds at O–H and loses OEt as EtOH", "what_changes": "the rest of the precursor", "here": "Si(OEt)₄"}, {"series": "on amorphous SiO₂ with 4.1 OH per nm²: Si(OEt)₄ loses one OEt after another, the first as it arrives from the gas", "what_changes": "the number of ligands already lost", "here": 0}], "method": {"slab": "The slab was cut from a glass that the learned potential PET-MAD-S 1.6 quenched from the melt, and that r²SCAN+rVV10 relaxed to zero stress. Its lower part is held, and the cut bonds there are capped with H or OH. That potential chose which silanols to condense, and annealed the top, and r²SCAN+rVV10 then chose among several forms. This is one patch of 1.5 nm² of one glass, whose sites differ from each other and from other patches'. It has strained small rings, and hollows about 5 Å deep. For this record DFT relaxed all but the 34 held atoms of the slab's 101 (Si₂₉H₁₂O₆₀), in a periodic cell of 12.05 by 12.04 Å at 91° (1.45 nm²) that is 30 Å high.", "dft": "Plane-wave PAW DFT in our DFT code, with a cutoff of 540 eV (around which the plane waves fade out), the Γ point alone, Gaussian smearing of 0.01 eV and a dipole correction. Each gas is one molecule in a box, at the same cutoff. Structures were converged on r²SCAN+rVV10's own forces, to 0.03 eV/Å unless a doubt says otherwise, by our optimiser, in which a learned potential only chooses the next point. Each energy is then a single point with a search for lower electronic states, magnetic ones included. The values in HSE06-D3(BJ), rev-vdW-DF2, RPBE and ωB97M-V are such single points on r²SCAN+rVV10's structures, and not those methods' own minima or saddles. RPBE has no dispersion term, so can put a state that dispersion binds, as it does a large adsorbed molecule, far too high.", "search": "Paths were searched with the potential PET-MAD (PET-MAD-S 1.6, learned from r²SCAN without spin), with D3(BJ) added. From 14 choices of reacting atoms it relaxed 224 poses with the bonds half made, tried to climb from 32 of them to saddles, and drove the bonds from 20 other starts, and found 45 paths, repeats included. The choices were of these sorts: at an OH bonded to one Si, with that group's own hydrogen; at an OH bonded to one Si, whose proton is passed on by an OH bonded to one Si. A second learned potential made 192 further searches for saddles and relaxed 200 poses of the adsorbed gas. 10 of the lowest paths were then tried in DFT. The record gives one that runs downhill from the gas if there is one, and otherwise the lowest, preferring those without side reactions. Each saddle has a negative curvature in DFT, and was followed down on both sides. A lower path, or another reaction altogether, may exist. Any barrier between the gas and the path's start wasn't searched for in DFT.", "zero_point_terms": "They are harmonic, from the vibrations of 11 atoms at and around the reacting bonds, with all the others held. Each is for r²SCAN+rVV10's own states, and needn't suit a method whose value is between others. None is given for a value whose free molecule isn't wholly among those atoms.", "warnings": "The optimiser's points go through the program's interface for dynamics, which can warn of a trajectory's energy whenever the search jumps to an unrelated structure. A real change of electronic state at a given structure shows against its single point, and is then listed as a doubt."}, "known_errors": ["This sort of step missed our check against measurements. Against 4 measured apparent activation energies, of silanes with silica's OH and of water with Al–CH₃, with zero-point terms added, r²SCAN+rVV10 was off by 0.27 eV on average (31% of their mean size), and too low in 2. On the same structures the error was 0.26 eV (30%) in HSE06-D3(BJ), 0.28 eV (33%) in rev-vdW-DF2, 0.48 eV (56%) in RPBE. Of 5 differences over 0.3 eV between those cases, r²SCAN+rVV10 had the right sign in 3, and was off by 0.45 eV (55%) on average. One reference was measured in supercritical CO₂, and one is our slope through two measured rates. No barrier of a metal precursor, or on a nitride, was checked. As a rough test of energies, one molecule's ligand exchanges in r²SCAN+rVV10 released this share of a whole cycle's measured heat, which includes the film's condensation: 72% for Al₂O₃.", "In 97 random steps of this kind, searched with one potential, a second search with twice the tries found a path more than 0.1 eV lower, or one with no barrier, in 16, where barriers averaged 0.9 eV. Three slower ones hadn't ended, and neither search can find a mechanism that wasn't among its routes.", "On our structures, mostly of non-metals, VASP's single points repeated 133 of r²SCAN+rVV10's barriers to 0.008 eV on average (1% of their mean size), and 159 reaction energies to 0.012 eV (1%). A finer k-mesh moved such values by under 0.01 eV on average (under 1%), and by 0.17 eV at most.", "Energies are electronic ones, extrapolated to no smearing, with no zero-point, thermal or entropy terms and no spin–orbit coupling. They hold for this slab and coverage, and the slab's size wasn't varied for this case."], "reacting_bonds": {"site_and_mechanism": "at an OH bonded to one Si, with that group's own hydrogen", "bonds_to_form": ["H101–O105", "Si102–O100"], "bonds_to_break": ["O100–H101", "Si102–O105"]}, "outcome": "One saddle was found on the path.", "values": [{"quantity": "barrier", "definition": "The energy of the saddle less that of the adsorbed complex. The path itself starts 0.25 eV above the latter, and no barrier between those two was calculated.", "eV": {"r²SCAN+rVV10": 1.36, "HSE06-D3(BJ)": 1.51, "rev-vdW-DF2": 1.39, "RPBE": 1.5, "ωB97M-V": 1.47}, "agreement": "The slab's 4 methods with dispersion span 0.15 eV, or 11% of r²SCAN+rVV10's value.", "zero_point_term_to_add_eV": {"r²SCAN+rVV10": -0.09}}, {"quantity": "saddle's energy from the gas", "definition": "The energy of the saddle less that of the reactants apart. It's negative where the saddle lies below the gas's level.", "eV": {"r²SCAN+rVV10": -0.15, "HSE06-D3(BJ)": -0.11, "rev-vdW-DF2": -0.05, "RPBE": 1.49, "ωB97M-V": -0.08}, "agreement": "The slab's 4 methods with dispersion agree on the sign, and span 0.10 eV, or 67% of r²SCAN+rVV10's value. RPBE, without dispersion, has the opposite sign to r²SCAN+rVV10."}, {"quantity": "reverse barrier", "definition": "The energy of the saddle less that of the path's end.", "eV": {"r²SCAN+rVV10": 1.36, "HSE06-D3(BJ)": 1.49, "rev-vdW-DF2": 1.34, "RPBE": 1.6, "ωB97M-V": 1.45}, "agreement": "The slab's 4 methods with dispersion span 0.15 eV, or 11% of r²SCAN+rVV10's value.", "zero_point_term_to_add_eV": {"r²SCAN+rVV10": -0.1}}, {"quantity": "adsorption energy", "definition": "The energy of the adsorbed complex less that of the reactants apart. It's negative where the gas binds, before it reacts. Only places near the reacting sites were searched.", "eV": {"r²SCAN+rVV10": -1.52, "HSE06-D3(BJ)": -1.62, "rev-vdW-DF2": -1.44, "RPBE": -0.01, "ωB97M-V": -1.55}, "agreement": "The slab's 4 methods with dispersion agree on the sign, and span 0.18 eV, or 12% of r²SCAN+rVV10's value."}, {"quantity": "reaction energy", "definition": "The energy of the products apart less that of the reactants apart. It's negative where the step releases energy. The surface after was relaxed from this path's end, and may not be in its lowest form.", "eV": {"r²SCAN+rVV10": -0.92, "HSE06-D3(BJ)": -1.04, "rev-vdW-DF2": -0.85, "RPBE": -0.18, "ωB97M-V": -0.94}, "agreement": "The slab's 4 methods with dispersion agree on the sign, and span 0.19 eV, or 21% of r²SCAN+rVV10's value. RPBE, without dispersion, has the same sign as r²SCAN+rVV10."}, {"quantity": "reaction energy to the lowest product found", "definition": "The same equation's energy, to the lowest product of a separate search over sites and conformers, which a learned potential proposed and DFT relaxed. No path to that product was calculated. This case's series take this value. Its route or site, before it relaxed: at an OH bonded to one Si, with that group's own hydrogen. In it O92 is bonded to Si71 and Si102; Si102 is bonded to O129, O113, O92 and O121. It's the lower of the two in r²SCAN+rVV10, but in RPBE the product of the plain reaction energy lies lower.", "eV": {"r²SCAN+rVV10": -1.05, "HSE06-D3(BJ)": -1.16, "rev-vdW-DF2": -0.97, "RPBE": -0.08, "ωB97M-V": -1.08}, "agreement": "The slab's 4 methods with dispersion agree on the sign, and span 0.19 eV, or 18% of r²SCAN+rVV10's value. RPBE, without dispersion, has the same sign as r²SCAN+rVV10."}, {"quantity": "reaction energy before anything leaves", "definition": "The energy of the path's end less that of the reactants apart.", "eV": {"r²SCAN+rVV10": -1.51, "HSE06-D3(BJ)": -1.6, "rev-vdW-DF2": -1.39, "RPBE": -0.11, "ωB97M-V": -1.53}, "agreement": "The slab's 4 methods with dispersion agree on the sign, and span 0.21 eV, or 14% of r²SCAN+rVV10's value. RPBE, without dispersion, has the same sign as r²SCAN+rVV10."}, {"quantity": "desorption energy of what leaves", "definition": "The energy of the products apart less that of the path's end. It includes the surface's relaxation afterwards, and no barrier to it was searched for.", "eV": {"r²SCAN+rVV10": 0.59, "HSE06-D3(BJ)": 0.56, "rev-vdW-DF2": 0.54, "RPBE": -0.07, "ωB97M-V": 0.59}, "agreement": "The slab's 4 methods with dispersion agree on the sign, and span 0.05 eV, or 8% of r²SCAN+rVV10's value. RPBE, without dispersion, has the opposite sign to r²SCAN+rVV10."}], "rate_constants": {"about": "log₁₀ of rates in s⁻¹ over one saddle at one site, by harmonic transition-state theory. Each takes its method's energies, and r²SCAN+rVV10's quantum vibrations of the atoms that the zero-point terms cover, with those under 50 cm⁻¹ raised to that. The spread is that of the methods with dispersion. It isn't the whole error, since tunnelling, other paths, anharmonic motion and the other atoms' entropy are left out. None is given where a barrier is too low for the theory, or from a molecule that the method binds by under 3kT. They haven't been checked against measurements, and aren't rates of growth or etching.", "tables": [{"of": "From the adsorbed complex over the saddle. The molecule can desorb instead, so this doesn't rank gases by how readily they react.", "rates": [{"celsius": 100, "log10_per_second": {"r²SCAN+rVV10": -4.6, "HSE06-D3(BJ)": -6.6, "rev-vdW-DF2": -5.0, "RPBE": null, "ωB97M-V": -6.0}, "spread_in_decades": 2.0}, {"celsius": 200, "log10_per_second": {"r²SCAN+rVV10": -0.9, "HSE06-D3(BJ)": -2.6, "rev-vdW-DF2": -1.3, "RPBE": null, "ωB97M-V": -2.1}, "spread_in_decades": 1.7}, {"celsius": 300, "log10_per_second": {"r²SCAN+rVV10": 1.4, "HSE06-D3(BJ)": 0.1, "rev-vdW-DF2": 1.2, "RPBE": null, "ωB97M-V": 0.5}, "spread_in_decades": 1.3}, {"celsius": 400, "log10_per_second": {"r²SCAN+rVV10": 3.1, "HSE06-D3(BJ)": 2.0, "rev-vdW-DF2": 2.9, "RPBE": null, "ωB97M-V": 2.3}, "spread_in_decades": 1.1}]}, {"of": "Backwards from the path's end over the saddle. The molecule can desorb instead, so this doesn't rank gases by how readily they react.", "rates": [{"celsius": 100, "log10_per_second": {"r²SCAN+rVV10": -4.8, "HSE06-D3(BJ)": -6.7, "rev-vdW-DF2": -4.5, "RPBE": null, "ωB97M-V": -6.0}, "spread_in_decades": 2.2}, {"celsius": 200, "log10_per_second": {"r²SCAN+rVV10": -1.2, "HSE06-D3(BJ)": -2.7, "rev-vdW-DF2": -1.0, "RPBE": null, "ωB97M-V": -2.2}, "spread_in_decades": 1.7}, {"celsius": 300, "log10_per_second": {"r²SCAN+rVV10": 1.1, "HSE06-D3(BJ)": -0.1, "rev-vdW-DF2": 1.3, "RPBE": null, "ωB97M-V": 0.3}, "spread_in_decades": 1.4}, {"celsius": 400, "log10_per_second": {"r²SCAN+rVV10": 2.7, "HSE06-D3(BJ)": 1.7, "rev-vdW-DF2": 2.9, "RPBE": null, "ωB97M-V": 2.1}, "spread_in_decades": 1.2}]}]}, "states": {"about": "All of these are r²SCAN+rVV10's, unless a key names another method. An atom's number is its place in the cell, and a bonded neighbour is any atom within about 1.3 times the sum of the covalent radii, which at a saddle can be a mere contact. Energies count from the surface before the step, with any arriving gas far away. An imaginary wavenumber is from DFT's curvature along a direction that the optimiser's model gave, so its size is a lower limit. Stiff vibrations are the harmonic ones above 1300 cm⁻¹, of the atoms around the reacting bonds alone. A slab's gap and edges are those of the whole thin slab at its k-points, surface states and underside included, so they aren't the material's own. Where a molecule has no bound empty level, its LUMO is a state of its box. The dipole is the whole cell's, and is positive where its positive end is on top.", "in_order": [{"state": "the surface before the step", "is": "a minimum", "lengths_Å": {"O100–H101": 0.96}, "stiff_vibrations_per_cm": [3866], "bonded_neighbours_Å": {"O100": "H101 0.96, Si79 1.63", "H101": "O100 0.96"}, "bader_charges_e": {"O100": -1.44, "H101": 0.62}, "gap_eV": {"r²SCAN+rVV10": 6.22, "HSE06-D3(BJ)": 7.34}, "band_edges_from_the_vacuum_eV": {"r²SCAN+rVV10": {"highest_filled": -8.15, "lowest_empty": -1.93}, "HSE06-D3(BJ)": {"highest_filled": -9.09, "lowest_empty": -1.75}}, "dipole_e_Å": -0.49}, {"state": "the arriving gas", "is": "a molecule of SiC₈H₂₀O₄", "lengths_Å": {"Si102–O105": 1.63}, "stiff_vibrations_per_cm": [1397, 1511, 3018, 3058], "bonded_neighbours_Å": {"Si102": "O129 1.63, O121 1.63, O105 1.63, O113 1.63", "O105": "C104 1.43, Si102 1.63"}, "bader_charges_e": {"Si102": 3.32, "O105": -1.42}, "homo_lumo_gap_eV": {"r²SCAN+rVV10": 6.56, "HSE06-D3(BJ)": 7.1}}, {"state": "the adsorbed complex", "is": "a minimum off the path, the lowest that was found with the gas whole, which may lie at another site", "energy_eV": -1.52, "lengths_Å": {"Si102–O105": 1.61, "O129–H101": 1.65, "O113–H93": 1.72}, "stiff_vibrations_per_cm": [1400, 1506, 2990, 3059, 3230], "bonded_neighbours_Å": {"H93": "O92 0.98", "H101": "O100 0.99", "Si102": "O105 1.61, O121 1.62, O113 1.64, O129 1.64", "O105": "C104 1.45, Si102 1.61", "O113": "C112 1.45, Si102 1.64", "O129": "C128 1.45, Si102 1.64"}, "bader_charges_e": {"H93": 0.66, "H101": 0.67, "Si102": 3.32, "O105": -1.42, "O113": -1.42, "O129": -1.4, "sum over the atoms from the gas": 0.08}, "gap_eV": {"r²SCAN+rVV10": 5.59, "HSE06-D3(BJ)": 6.66}, "dipole_e_Å": -0.07}, {"state": "the path's start", "is": "a minimum", "energy_eV": -1.27, "lengths_Å": {"H101–O105": 1.71, "Si102–O100": 3.48, "O100–H101": 0.99, "Si102–O105": 1.64}}, {"state": "the saddle", "is": "a saddle", "energy_eV": -0.15, "lengths_Å": {"H101–O105": 1.15, "Si102–O100": 2.05, "O100–H101": 1.25, "Si102–O105": 1.75}, "angles_deg": {"O100–H101–O105": 131, "Si102–O105–H101": 87, "H101–O100–Si102": 72, "O105–Si102–O100": 70}, "imaginary_wavenumber_per_cm": 801, "stiff_vibrations_per_cm": [1386, 1502, 2006, 3094, 3146], "bonded_neighbours_Å": {"O100": "H101 1.25, Si79 1.60, Si102 2.05", "H101": "O105 1.15, O100 1.25", "Si102": "O121 1.62, O129 1.65, O113 1.67, O105 1.75, O100 2.05", "O105": "H101 1.15, C104 1.46, Si102 1.75"}, "bader_charges_e": {"O100": -1.57, "H101": 0.64, "Si102": 3.32, "O105": -1.35}, "gap_eV": {"r²SCAN+rVV10": 5.62, "HSE06-D3(BJ)": 6.7}, "dipole_e_Å": -0.01}, {"state": "the path's end", "is": "a minimum", "energy_eV": -1.51, "lengths_Å": {"H101–O105": 0.96, "Si102–O100": 1.62, "O100–H101": 3.14, "Si102–O105": 3.47}, "stiff_vibrations_per_cm": [1367, 1419, 1501, 2982, 3058, 3752], "bonded_neighbours_Å": {"O100": "Si79 1.61, Si102 1.62", "H101": "O105 0.96", "Si102": "O121 1.61, O100 1.62, O113 1.63, O129 1.64", "O105": "H101 0.96, C104 1.43"}, "bader_charges_e": {"O100": -1.68, "H101": 0.58, "Si102": 3.34, "O105": -1.15}, "gap_eV": {"r²SCAN+rVV10": 4.93, "HSE06-D3(BJ)": 6.04}, "dipole_e_Å": -0.1}, {"state": "the surface after the step", "is": "a minimum", "lengths_Å": {"Si102–O100": 1.61}, "bonded_neighbours_Å": {"O100": "Si79 1.61, Si102 1.61", "Si102": "O121 1.61, O100 1.61, O129 1.62, O113 1.63"}, "bader_charges_e": {"O100": -1.69, "Si102": 3.34}, "gap_eV": {"r²SCAN+rVV10": 5.7, "HSE06-D3(BJ)": 6.77}, "band_edges_from_the_vacuum_eV": {"r²SCAN+rVV10": {"highest_filled": -7.17, "lowest_empty": -1.47}, "HSE06-D3(BJ)": {"highest_filled": -8.02, "lowest_empty": -1.25}}, "dipole_e_Å": -0.14}, {"state": "the leaving gas", "is": "a molecule of C₂H₆O", "lengths_Å": {"H101–O105": 0.96}, "stiff_vibrations_per_cm": [1435, 1520, 2969, 2996, 3826], "bonded_neighbours_Å": {"H101": "O105 0.96", "O105": "H101 0.96, C104 1.43"}, "bader_charges_e": {"H101": 0.56, "O105": -1.11}, "homo_lumo_gap_eV": {"r²SCAN+rVV10": 6.35, "HSE06-D3(BJ)": 6.97}}]}, "structures": {"about": "Positions in Å of the reacting groups and the atoms that hold them, with the vacuum along +z. The slab is periodic in its plane, so two bonded atoms may be printed a cell apart. The minima and saddles are r²SCAN+rVV10's.", "the path's start": "Si79 11.20 6.58 14.83; O100 11.13 5.28 15.79; H101 11.92 4.74 16.00; Si102 12.73 3.10 17.99; C103 15.21 3.41 15.23; C104 13.80 2.93 15.49; O105 13.19 3.73 16.54; H106 15.84 3.26 16.11; H107 15.22 4.47 14.97; H108 15.64 2.85 14.40; H109 13.78 1.88 15.78; H110 13.17 3.05 14.61; C111 15.75 0.81 18.01; C112 15.01 1.89 18.76; O113 13.61 1.84 18.44; H114 16.81 0.83 18.29; H115 15.34 -0.17 18.25; H116 15.69 0.96 16.93; H117 15.10 1.75 19.84; H118 15.41 2.88 18.53; C119 12.67 6.41 20.16; C120 12.45 5.65 18.88; O121 12.81 4.27 19.09; H122 12.06 6.01 20.96; H123 13.72 6.36 20.46; H124 12.41 7.46 20.02; H125 11.40 5.70 18.57; H126 13.06 6.05 18.07; C127 9.44 3.23 19.27; C128 10.33 2.11 18.80; O129 11.20 2.57 17.73; H130 8.85 3.63 18.44; H131 8.75 2.86 20.03; H132 10.03 4.04 19.71; H133 10.94 1.71 19.61; H134 9.74 1.30 18.38", "the saddle": "Si79 11.24 6.60 14.84; O100 11.56 5.29 15.71; H101 12.20 4.33 15.25; Si102 11.70 3.85 17.17; C103 14.86 3.35 15.77; C104 13.64 2.50 15.55; O105 12.41 3.28 15.68; H106 14.88 3.77 16.78; H107 14.92 4.16 15.05; H108 15.76 2.73 15.64; H109 13.56 1.69 16.27; H110 13.61 2.08 14.55; C111 12.69 0.42 18.97; C112 12.76 1.92 18.85; O113 11.77 2.36 17.91; H114 13.42 0.06 19.70; H115 11.70 0.10 19.29; H116 12.91 -0.06 18.01; H117 12.56 2.40 19.82; H118 13.75 2.25 18.54; C119 14.02 6.37 19.19; C120 13.14 6.06 18.00; O121 12.69 4.71 18.11; H122 13.47 6.26 20.12; H123 14.88 5.70 19.21; H124 14.39 7.40 19.12; H125 12.28 6.74 17.96; H126 13.70 6.19 17.06; C127 9.68 4.21 19.67; C128 9.28 3.56 18.37; O129 10.06 4.07 17.26; H130 9.59 5.30 19.61; H131 9.02 3.86 20.47; H132 10.71 3.97 19.94; H133 9.38 2.48 18.41; H134 8.24 3.79 18.12", "the path's end": "Si79 11.26 6.56 14.82; O100 11.51 5.23 15.69; H101 14.22 4.11 14.57; Si102 11.55 4.54 17.15; C103 16.68 4.99 14.55; C104 15.97 3.96 15.41; O105 14.56 4.17 15.47; H106 16.50 6.00 14.92; H107 16.33 4.94 13.51; H108 17.75 4.80 14.54; H109 16.33 4.01 16.44; H110 16.18 2.94 15.05; C111 12.89 1.68 18.89; C112 13.23 2.43 17.62; O113 12.02 2.99 17.05; H114 13.79 1.22 19.30; H115 12.49 2.36 19.64; H116 12.16 0.89 18.69; H117 13.94 3.23 17.80; H118 13.65 1.77 16.86; C119 14.64 5.91 19.02; C120 13.60 6.18 17.96; O121 12.44 5.36 18.21; H122 14.24 6.10 20.02; H123 14.99 4.88 18.98; H124 15.50 6.56 18.86; H125 13.27 7.22 17.99; H126 13.99 5.97 16.96; C127 9.64 4.36 20.00; C128 9.42 3.72 18.65; O129 9.97 4.52 17.59; H130 9.19 5.35 20.03; H131 9.19 3.75 20.78; H132 10.71 4.47 20.21; H133 9.87 2.72 18.60; H134 8.36 3.61 18.43"}, "run_times": ["search for the step's paths with the learned potential PET-MAD and D3(BJ) (134 atoms): 8,903 s on 16 vCPUs (AMD EPYC).", "first guesses at the step's saddles with the learned potential PET-MAD and D3(BJ) (134 atoms): 344 s on 16 vCPUs (Intel Xeon).", "searches for saddles and their ends with a learned potential, and not DFT, 3 runs (134 atoms): 49 to 289 s each on one shared H100.", "turning groups about their bonds, with no energies: 3 s on 4 vCPUs (Intel Xeon).", "relaxations with a learned potential, and not DFT, 2 runs (125 to 134 atoms): 59 to 62 s each on one shared H100.", "checks of the proposed structures with the learned potential PET-MAD and D3(BJ), 2 runs (134 atoms): 84 to 299 s each on 8 vCPUs (AMD EPYC).", "r²SCAN+rVV10 relaxation in our DFT code, with the learned potential PET-MAD choosing the steps, 10 runs (101 to 134 atoms): 33 to 210 s each on 16 vCPUs (AMD EPYC, Intel Xeon).", "r²SCAN+rVV10 single point in our DFT code, with a search for lower electronic states, 13 runs (101 to 134 atoms): 41 to 97 s each on 16 vCPUs (AMD EPYC).", "r²SCAN+rVV10 relaxation of a molecule in our DFT code, with the learned potential PET-MAD choosing the steps (33 atoms): 28 s on 16 vCPUs (AMD EPYC).", "r²SCAN+rVV10 single point of a molecule in our DFT code, with a search for lower electronic states (33 atoms): 28 s on 16 vCPUs (AMD EPYC).", "r²SCAN+rVV10 search for saddles and their ends in our DFT code, with the learned potential PET-MAD choosing the steps (134 atoms): 2,074 s on 16 vCPUs (AMD EPYC).", "search for the lowest product with the learned potential PET-MAD and D3(BJ) (134 atoms): 847 s on 16 vCPUs (AMD EPYC).", "r²SCAN+rVV10 relaxation of a molecule in our DFT code, with the learned potential PET-MAD choosing the steps, 2 runs (9 atoms): 18 to 29 s each on 8 vCPUs (AMD EPYC).", "r²SCAN+rVV10 single point of a molecule in our DFT code, with a search for lower electronic states, 2 runs (9 atoms): 29 s each on 8 vCPUs (AMD EPYC).", "rev-vdW-DF2 single point in our DFT code, with a search for lower electronic states, 2 runs (101 to 125 atoms): 36 to 69 s each on 16 vCPUs (AMD EPYC).", "RPBE single point in our DFT code, with a search for lower electronic states, 2 runs (101 to 125 atoms): 19 to 35 s each on 16 vCPUs (AMD EPYC).", "HSE06-D3(BJ) single point in our DFT code, with a search for lower electronic states, 2 runs (101 to 125 atoms): 13 to 14 s each on one H200.", "ωB97M-V single point in our DFT code, with a search for lower electronic states, 2 runs (101 to 125 atoms): 27 to 35 s each on one H200.", "rev-vdW-DF2 single point of a molecule in our DFT code, with a search for lower electronic states (33 atoms): 34 s on 16 vCPUs (AMD EPYC).", "RPBE single point of a molecule in our DFT code, with a search for lower electronic states (33 atoms): 18 s on 16 vCPUs (AMD EPYC).", "HSE06-D3(BJ) single point of a molecule in our DFT code, with a search for lower electronic states (33 atoms): 10 s on one H200.", "ωB97M-V single point of a molecule in our DFT code, with a search for lower electronic states (33 atoms): 16 s on one H200.", "rev-vdW-DF2 single point of a molecule in our DFT code, with a search for lower electronic states (9 atoms): 27 s on 8 vCPUs (AMD EPYC).", "RPBE single point of a molecule in our DFT code, with a search for lower electronic states (9 atoms): 16 s on 8 vCPUs (AMD EPYC).", "HSE06-D3(BJ) single point of a molecule in our DFT code, with a search for lower electronic states (9 atoms): 29 s on 8 vCPUs (AMD EPYC).", "ωB97M-V single point of a molecule in our DFT code, with a search for lower electronic states (9 atoms): 82 s on 8 vCPUs (AMD EPYC).", "rev-vdW-DF2 single points on 4 structures in our DFT code, with a search for lower electronic states (134 atoms): 202 s on 16 vCPUs (AMD EPYC).", "RPBE single points on 4 structures in our DFT code, with a search for lower electronic states (134 atoms): 154 s on 16 vCPUs (AMD EPYC).", "HSE06-D3(BJ) single points on 4 structures in our DFT code, with a search for lower electronic states (134 atoms): 49 s on one H200.", "ωB97M-V single points on 4 structures in our DFT code, with a search for lower electronic states (134 atoms): 98 s on one H200.", "r²SCAN+rVV10 force constants by finite differences in our DFT code, 6 runs (33 to 134 atoms): 156 to 689 s each on 16 vCPUs (AMD EPYC).", "r²SCAN+rVV10 force constants by finite differences in our DFT code (9 atoms): 139 s on 8 vCPUs (AMD EPYC)."]}